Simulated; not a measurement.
{"formula": "RbBr", "space_group": "Fm-3m", "property": "the band gap in LAK, TASK, mTASK or HLE17, semilocal stand-ins for a hybrid", "method": {"name": "a meta-GGA made for gaps, starting from the crystal as relaxed in r²SCAN+rVV10", "program": "VASP 6.6.1", "settings": {"functional": "LAK"}, "run_in": "LAK", "in_general": "Each meta-GGA is self-consistent on the ground state's structure and magnetic order, without spin–orbit coupling. In our tests against measured gaps, mean errors for s–p semiconductors and wide-gap insulators were: TASK +0.1 and −0.5 eV, mTASK +0.4 and +0.5, LAK −0.2 and −2.4, HLE17 −0.3 and −1.7, and r²SCAN −0.6 and −2.5. All were low for oxides with empty d shells, and TASK averaged −0.7 in oxides and fluorides. VASP gives the levels, and our own scripts find the band edges. Any check in GPAW calls Libxc through a wrapper of our own for LAK and HLE17, and makes some of its PAW files afresh."}, "values": {"band_gap_in_LAK_in_eV": 4.85, "excess_of_the_least_direct_gap_over_the_band_gap_in_LAK_in_eV": 0}, "structure": {"cell": {"a": 6.847}, "sites": [["Rb", "4a", 0, 0, 0], ["Br", "4b", 0.5, 0.5, 0.5]], "relaxed_in": "r²SCAN+rVV10", "starting_structure": "a measured one from the Crystallography Open Database"}, "notes_on_the_results": {"notes": ["Band gap in LAK, by VASP, on the structure that r²SCAN+rVV10 gave: 4.85 eV, direct, at Γ.", "Band gap in r²SCAN+rVV10 itself, by our DFT code in the ground state: 4.86 eV, direct, at Γ."]}, "run_times": {"this_calculation": ["VASP, LAK ground state and band-edge search (2 atoms, 5×5×5 k-mesh): 26 s on 16 vCPUs (AMD EPYC)."]}}